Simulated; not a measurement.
{"formula": "FrNiAsO4", "space_group": "R-3", "property": "effective masses", "method": {"name": "r²SCAN+U without spin–orbit coupling or phonons, as the bare bands' conductivity masses, averaged over each edge's carriers at 300 K", "program": "The DFT code and BoltzTraP2 26.3.1"}, "notes": ["A carrier's mass is the harmonic mean over directions.", "The distance to the next band is the least at one k-point, among the states within 0.1 eV of the edge.", "The masses are averaged over magnetic domains.", "The moments are held in their order, which a real crystal may have lost at 300 K. Another order, even of nearly the same energy, can halve or double a heavy mass.", "Values are capped at 50 mₑ. A heavier mass is only rough, and the interpolation's noise can make it far too light.", "These masses can depend strongly on the U, and with the same U two codes differed by a quarter in one of our tests. Real carriers in such a crystal may hop as small polarons, which are left out.", "The remaining notes are on the crystal's structure and ground state.", "Nearly all the compounds of Fr from which the hull is built are copies of like elements' compounds, so a missing competing phase is likelier than usual.", "In our tests on oxides of divalent Mn or Ni, the gap in r²SCAN with a U was mostly too narrow, by up to 1.8 eV.", "r²SCAN+U can choose the wrong magnetic order, or give one to a crystal that really has none."], "caution": "Some of these results are doubtful; see the notes after them.", "values": {"electron_mass_mₑ": 0.39, "electron_masses_by_direction_mₑ": {"in the ab plane": 0.37, "along c": 0.41}, "electron_density_of_states_mass_mₑ": 0.38, "effective_density_of_conduction_states_at_300_K_per_cm3": 5.9e+18, "distance_to_the_next_conduction_band_of_its_spin_eV": 0.76, "hole_mass_mₑ": 16, "hole_masses_by_direction_mₑ": {"in the ab plane": 11, "along c": "over 50"}, "hole_density_of_states_mass_mₑ": 14, "effective_density_of_valence_states_at_300_K_per_cm3": 1.3e+21, "distance_to_the_next_valence_band_of_its_spin_eV": 0.0}, "structure": {"cell": {"a": 5.067, "c": 32.423}, "sites": [["Fr", "6c", 0, 0, 0.2116], ["Ni", "6c", 0, 0, 0.3343], ["As", "6c", 0, 0, 0.0524], ["O", "6c", 0, 0, 0.1041], ["O", "18f", 0.0042, 0.3246, 0.9637]], "relaxed_in": "r²SCAN+U (U = 2.4 eV on Ni)", "starting_structure": "a guess, made by putting other elements into another crystal's structure, with its cell estimated from like compounds, by learned potentials and a fit to DFT's volumes"}, "ground_state": {"method": "r²SCAN+U", "program": "dft", "energy_above_hull_meV_per_atom": 0, "magnetic_order": "antiferromagnetic"}, "notes_on_the_results": {"notes": ["Holes: 11.2 mₑ in the ab plane and 250 along c, with a harmonic mean of 16.5. Their density-of-states mass, with all bands and valleys, is 14.2 mₑ. At the edge's own wavevector, the next band of its spin lies 0.13 eV lower. Among the states within 0.1 eV of the edge, that vertical distance falls to zero.", "HSE06 puts a band edge in another valley, so the masses may differ from these.", "The magnetic cell is twice as large as the crystal's primitive cell. That folds the bands, so the next band can be the same one, brought from another wavevector."], "on_the_method": {"known_error": "We have no test on magnets or on bands as narrow as its holes', whose masses depend strongly on the functional and the U, and whose real carriers often hop as small polarons."}}, "run_times": {"this_property": ["r²SCAN+U single point with band energies, 6 runs (28 atoms, 100 k-points, spin-polarised): from 3.3 min (bands at 1 k-point) to 11 min (bands at 320 k-points) on 16 vCPUs (Intel Xeon), summing to 40 min.", "BoltzTraP2, band interpolation and Boltzmann transport (28 atoms, 18 bands, 556 irreducible k-points): 9 s on 4 vCPUs (AMD EPYC).", "Together these used 11 vCPU-hours."]}}